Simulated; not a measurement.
{"formula": "CsAlF4·2H2O", "space_group": "C2/c", "property": "refractive index and optical absorption", "method": {"name": "r²SCAN by independent particles, moved to HSE06's gap, without excitons, local fields, phonons or spin–orbit coupling", "program": "dft", "known_error": "In our tests on 54 crystals with direct gaps over 1.2 eV, it missed the refractive index measured below the gap by 3% on average, while Abbe numbers were about a quarter too high, and absorption near the edge was often only half the measured."}, "notes": ["The onsets share the error of HSE06's gap. In our tests on 19 crystals other than halides to which it gave over 6 eV, HSE06 missed the measured gap, mostly an edge of absorption, by 0.65 eV on average, and was usually too narrow.", "The remaining notes are on the crystal's structure and ground state.", "The gap in r²SCAN is typically 20 to 30% too narrow, by our tests."], "structure": {"cell": {"a": 11.498, "b": 6.65, "c": 8.828, "beta": 123.4}, "sites": [["Cs", "4e", 0, 0.2269, 0.25], ["Al", "4c", 0.25, 0.25, 0], ["O", "8f", 0.1425, 0.3423, 0.7517], ["H", "8f", 0.0548, 0.2731, 0.6623], ["H", "8f", 0.1829, 0.4054, 0.689], ["F", "8f", 0.092, 0.1695, 0.9757], ["F", "8f", 0.2313, 0.4964, 0.0709]], "relaxed_in": "r²SCAN", "starting_structure": "a calculated one from the Materials Project"}, "values": {"refractive_index_at_long_wavelengths": 1.43, "electronic_permittivity": 2.06, "refractive_index_at_589_nm": 1.44, "refractive_index_at_589_nm_by_polarisation": {"along b": 1.43, "nearly perpendicular to the ab plane": 1.44, "at 10° from a": 1.45}, "birefringence_at_long_wavelengths": 0.017, "birefringence_at_589_nm": 0.017, "abbe_number": 100, "onset_of_direct_absorption_at_1_per_μm_eV": 9.21, "onset_above_band_gap_eV": 0.57, "onset_of_direct_absorption_at_10_per_μm_eV": 9.79, "direct_absorption_at_589_nm_per_μm": 0, "efficiency_of_an_ideal_solar_cell_0.5_μm_thick_by_direct_absorption_percent": 0.0}, "ground_state": {"method": "r²SCAN", "program": "dft", "energy_above_hull_meV_per_atom": 0, "magnetic_order": "none"}, "notes_on_the_results": {"notes": ["Every transition is moved up by 1.31 eV, which makes the least direct gap 8.68 eV, as in HSE06. The band gap in HSE06 is 8.64 eV, and without phonons nothing is absorbed between the two.", "The transition across r²SCAN's least direct gap, at Γ, is forbidden or nearly so: its Kane energy 2|p|²/m is under 0.01 eV. The first transition at that point whose mean Kane energy is 1 eV or more lies 0.51 eV higher.", "Direct absorption that is under 1 per μm, but can still matter in a thick piece, begins at the least direct gap of 8.68 eV.", "Some polarisation reaches 1 per μm at 9.09 eV, and at 9.30 eV all of them do, a spread of 0.21 eV. The first polarisation lies perpendicular to the bc plane and the last at 5° from c, 83° apart."]}, "run_times": {"this_property": ["HSE06 single point with band energies (24 atoms, 18 k-points, bands at 4 k-points): 15 s on 16 vCPUs (AMD EPYC).", "r²SCAN single point with independent-particle optics, 2 runs (24 atoms, 60 k-points): 17 s (1 k-point for the optics, 49 empty bands) and 4.4 min (73 empty bands) on 4 vCPUs (AMD EPYC).", "Together these used 23 vCPU-minutes."]}}